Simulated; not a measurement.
{"formula": "V2FeCoP2", "space_group": "Pmc2_1", "property": "magnetic moments under pressure", "method": {"name": "r²SCAN, from cells of slightly less and more volume with the shape and atoms relaxed, at 0 K", "program": "dft", "known_error": "In our tests of r²SCAN on three strongly magnetic metals, the net moment's fall with pressure was within 12% of the measured one in two of them, but three times too small in YFe₂, and in 29 crystals whose d ln m/d ln V was 1 or more, another meta-GGA found no magnetic order in half, and typically differed by a factor of two in the rest."}, "notes": ["The remaining notes are on the crystal's structure and ground state.", "r²SCAN puts the magnetic metals Cr, Fe and Co too low in energy beside many of their compounds, so one that has been made can seem unstable, most of all where that element is among its competing phases.", "r²SCAN can give a metal moments that are too large, or that the real one lacks, and can choose the wrong order."], "caution": "Some of these results are doubtful; see the notes after them.", "structure": {"cell": {"a": 3.492, "b": 6.631, "c": 5.846}, "sites": [["V", "2a", 0, 0.078, 0], ["V", "2b", 0.5, 0.4258, 0.0522], ["Fe", "2a", 0, 0.31, 0.3884], ["Co", "2b", 0.5, 0.1869, 0.6715], ["P", "2a", 0, 0.374, 0.7594], ["P", "2b", 0.5, 0.1276, 0.2961]], "relaxed_in": "r²SCAN", "starting_structure": "a guess, made by putting other elements into another crystal's structure, and relaxing or resizing it with learned potentials"}, "values": {"log_moment_slope_with_log_volume": 11.1, "hydrostatic_bulk_modulus_GPa": 210}, "ground_state": {"method": "r²SCAN", "program": "dft", "energy_above_hull_meV_per_atom": 2, "magnetic_order": "antiferromagnetic"}, "notes_on_the_results": {"notes": ["With 2% less and more volume (steps of 0.02 in ln V), and the shape and atoms relaxed, in the same magnetic order, the pressure changes by +4.61 and −3.79 GPa, which is a bulk modulus of 210 GPa. Each 1% of volume changes a by 0.29%, b by 0.33% and c by 0.37%.", "The integral of the spin density's size, which is 0.38 μB per atom, changes by −20.28% when squeezed and by +24.18% when stretched, so d ln m/d ln V is 11.12.", "Its elastic constants didn't settle whether the structure is mechanically stable, and these results are for it with its symmetry kept."]}, "run_times": {"this_property": ["r²SCAN relaxation in a fixed cell, 8 runs (24 atoms, 336 k-points, spin-polarised): from 1.7 min (2 steps) to 5.3 min (4 steps) on 16 vCPUs, summing to 23 min."]}}